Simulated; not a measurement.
{"material": "amorphous La₁O₁.₂₉N₀.₁₄ on InGaAs₂", "family": "amorphous insulators on silicon, germanium and other cubic channels", "design": {"channel": "InGaAs2", "host": "La", "guest": null, "share": 0.3, "nitrogen": 0.1}, "what": "band alignment of amorphous La₁O₁.₂₉N₀.₁₄ and InGaAs₂(001), as the mean of 10 stacks", "method": "A stack is periodic, with two abrupt interfaces on InGaAs₂(001), and has no native oxide, interlayer, hydrogen or fixed charge. Both of the channel's faces end in Ga and In. The insulator has just enough extra anions to take the electrons of the faces' cut bonds. The channel is an unstrained, ordered cell of eight atoms, and not a random alloy. The insulator was melted and quenched between the faces by the learned potential PET-MAD, with every mass set to 25 u, under restraints that keep the channel whole, its back bonds free of anions, the anions apart and the film unpolarised. Then r²SCAN relaxed it for up to about eight steps at one k-point, with the channel's inner planes held, and lined up the two sides by the potentials at their atoms. The insulator's edges are medians over 6 cells of the glass alone, which PET-MAD quenched and r²SCAN relaxed. They are from PBE0 with 1/ε∞ of exact exchange, in one snapshot of PET-MAD's zero-point and 300 K vibrations. The channel's edges are HSE06's at r²SCAN's lattice, with the valence edge raised as spin–orbit coupling raises r²SCAN's. The code is our DFT code, but for the channel's lattice and spin–orbit shift and the glass's ε∞, which are VASP's. The optical permittivity is from r²SCAN in VASP.", "check_against_measurements": {"summary": "This method failed its check, against internal photoemission from one group on 12 channels and photoemission from seven groups on silicon. Between channels, a change in the insulator's conduction edge over the channel's valence edge was 0.68 eV off (root mean square), where 0.5 was allowed and predicting no change gives 0.70. A change of insulator was 0.69 eV off for electrons, against 0.64, and 0.87 for holes, against 0.92. Without silica, both were about twice as far off as predicting no change. Against internal photoemission, the conduction edges of insulators other than silica lay 0.5 eV too low on silicon, on average, and 0.5 eV too high on germanium. Barriers for holes were 0.7 eV too high on average, and Al₂O₃'s and HfO₂'s on silicon 0.9 to 2.3 eV too high. Nine of the alloy channels weren't compared, SiGe among them. The channel's gap, which the barrier for electrons subtracts, is unchecked, as are the density, the permittivity and the bonds.", "properties": {}}, "caveats": ["The potential feels no long-range field, and it sets where the ions near the interface end up, and so the interface's dipole. Melting eight pairs again in r²SCAN moved their mean barriers by up to 0.7 eV, and the standard errors leave that out.", "A stack has a gap if r²SCAN gives it over 0.3 eV at its one k-point. The others are averaged in, and the mean is unsound if they are the majority.", "By our own rule, a cell is partly crystallised if its cations' strongest Bragg peak is over half a perfect crystal's. Glassy ones have 0.15 to 0.4 of it, and some lie between.", "The hybrid's gaps of these glasses can miss those of real films by about 2 eV either way. Silica's is 9.9 eV against a measured 8.9 (Afanas'ev and Stesmans, 2000)."], "percent_of_stacks_with_a_gap": 90.0, "channel_gap_ev": 0.52, "values": {"electron_barrier_ev": 2.419, "hole_barrier_ev": 0.979, "insulator_gap_ev": 3.918, "density_g_cm3": 6.147, "optical_permittivity": 4.568}, "standard_errors_of_sampling": {"electron_barrier_ev": 0.148, "hole_barrier_ev": 0.078, "insulator_gap_ev": 0.119, "density_g_cm3": 0.125, "optical_permittivity": 0.082}, "standard_deviation_between_stacks_ev": 0.185, "with_the_glass_edges_from": {"r2scan": {"electron_barrier_ev": 1.968, "hole_barrier_ev": 0.23}, "hse06": {"electron_barrier_ev": 2.257, "hole_barrier_ev": 0.746}, "dielectric_dependent_pbe0_at_rest": {"electron_barrier_ev": 2.504, "hole_barrier_ev": 0.969}}, "partly_crystallised_but_counted_with_the_rest": {"stacks": "0 of 10", "cells_of_the_glass": "3 of 6"}, "definitions": "The barrier for holes is the channel's valence edge less the insulator's, and that for electrons is the insulator's conduction edge less the channel's. By our own rule, the glass's valence edge passes over one filled level for every 20 anions, which in oxides usually puts it 0.2 to 0.7 eV under the highest, and with nitrogen can put it further. Its conduction edge passes over up to as many empty levels that are spread over fewer than ten atoms.", "run_times": ["r²SCAN and HSE06 on the channel's crystal in our DFT code (8 atoms): 279 s on 16 vCPUs (AMD EPYC).", "melt, quench and vibrations of the glass with PET-MAD, 6 runs (90 atoms): 1,530 to 3,086 s each on 4 vCPUs (AMD EPYC).", "r²SCAN relaxation of the glass in our DFT code, 6 runs (90 atoms): 169 to 448 s each on 16 vCPUs (AMD EPYC, Intel Xeon).", "levels of the glass in our DFT code, once with HSE06 and twice with dielectric-dependent PBE0, 6 runs (90 atoms): 265 to 980 s each on 16 vCPUs (AMD EPYC, Intel Xeon).", "melt and quench of the insulator on the channel with PET-MAD, 10 runs (226 atoms): 776 to 1,636 s each on 16 vCPUs (AMD EPYC).", "r²SCAN relaxation of the stack in our DFT code, 10 runs (226 atoms): 443 to 920 s each on 16 vCPUs (AMD EPYC, Intel Xeon)."]}